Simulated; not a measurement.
{"formula": "Sc5Mg2Rh2Pt", "space_group": "P4/mbm", "property": "electric field gradients and quadrupole couplings", "method": {"name": "r²SCAN", "program": "dft", "known_error": "In our tests on 74 crystals, 83 quadrupole couplings of various elements lay typically 10% from the measured ones, and within 25% four times in five, though small ones can be far off."}, "notes": ["Spin–orbit coupling is left out, which can move the gradients at and beside Pt. In our tests it moved some heavy elements' by next to nothing, and Bi's in Bi₂Se₃ by over half."], "caution": "Some of these results are doubtful; see the notes after them.", "values": {"sites": null}, "structure": {"cell": {"a": 11.044, "c": 3.342}, "sites": [["Sc", "2c", 0, 0.5, 0.5], ["Sc", "8j", 0.0665, 0.1965, 0.5], ["Mg", "4g", 0.1765, 0.6765, 0], ["Rh", "4g", 0.367, 0.867, 0], ["Pt", "2a", 0, 0, 0]], "relaxed_in": "r²SCAN", "starting_structure": "a calculated one from the Alexandria database"}, "ground_state": {"method": "r²SCAN", "program": "dft", "energy_above_hull_meV_per_atom": 69, "magnetic_order": "none"}, "notes_on_the_results": {"notes": ["The gradients are for atoms at rest. Vzz is the tensor's principal value of largest size, in 10²¹ V/m², and η its asymmetry. A site's number counts its element's sites in the structure's order. None is given as a value, since a gradient at Pt didn't settle.", "The gradient at Pt didn't settle, since its Vzz of about +2.11 changes by 1.69 on a coarser mesh of k-points.", "Vzz at other sites: Sc1 +4.92, Sc2 +4.44, Mg −0.58, Rh −6.42.", "At another element's site that isn't called unsure, a coarser mesh of k-points may change the gradient by up to a quarter, or by 0.04 × 10²¹ V/m² where it is small."]}, "run_times": {"this_property": ["r²SCAN single point with electric field gradients, 2 runs (20 atoms, 800 eV cutoff): 38 s (256 k-points) and 43 s (500 k-points) on 16 vCPUs."]}}